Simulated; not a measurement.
{"layers_of": "NO", "formula": "NO", "series": "Only the coverage changes.", "face": "TiSi(210)", "about": "Part of a network of reactions for the thermal atomic layer deposition of TiSi on itself. The slab was cut from the crystal at rev-vdW-DF2's lattice (a = 6.520, b = 3.632, c = 4.994 Å), and is 8.2 Å thick, with its lowest 56% of atoms held and Si outermost. In rev-vdW-DF2 it had the lowest surface energy of 38 endings of 9 low-index faces that aren't polar, each in its smallest cell, at chemical potentials midway between those of the film's equilibria with its two neighbouring solids. In rev-vdW-DF2's tests of this slab with Cl, CO and an adatom, a finer k-mesh than the energies' moved an energy of adsorption by up to 0.005 eV (0.3%), a wider cell (where the site was the same) by 0.006 eV (0.4%), and more held layers by 0.03 eV (1.6%), where the percentages are of those energies' mean size.", "method": "Plane-wave PAW DFT in our DFT code. rev-vdW-DF2 made the structures and vibrations, from starts that learned potentials proposed, and r²SCAN+rVV10, optB88-vdW and RPBE are single points on those structures. optB88-vdW is close kin to rev-vdW-DF2, so their agreement shows little. RPBE has no dispersion, so it binds large fragments too weakly, to the slab and to each other. A star marks what is adsorbed. Energies are electronic, with no zero-point energy unless they say so. PET-MAD ran with D3 dispersion. The slab is Ti32Si32, with its lowest 36 atoms held, in a cell of 0.97 nm² by 25 Å, with a dipole correction. Its k-mesh is 2×2 shifted for structures and 3×3 shifted for energies, which are extrapolated from a Gaussian smearing of 0.2 eV. Each energy had a search for lower electronic states. rev-vdW-DF2's also tested for a magnet, and the other methods have spin only where it found one. Each layer is the lowest that was found with every copy whole and touching the slab, and with no atom of the slab over about 1.8 Å from its site. It has to repeat with the cell, so an order that doesn't fit is missed. Copies may not come within bonding distance, of about 1.25 single bonds, except by metal, Si or B atoms, or as bare P. Nothing here tests a layer against breaking up, or against a compound of the film.", "known_errors": ["Against 9 binding energies of H, O and small molecules on Ru, Rh and Ir, derived from measurements, the mean absolute error was 0.33 eV (29% of the mean size) in rev-vdW-DF2, 0.49 (43%) in r²SCAN+rVV10, 0.33 (29%) in optB88-vdW and 0.29 (25%) in RPBE. In rev-vdW-DF2, all of them were too strong. RPBE's error is mostly that of NH₃ and two alkanes, which it binds too weakly or not at all. In rev-vdW-DF2, 7 differences between them of over 0.2 eV (0.61 on average) were 25% off, and 100% had the right sign. So rev-vdW-DF2 missed our pass mark (0.2 eV and 25%, with differences under 50% off and 85% right in sign). Trends between faces are barely tested. No measured case had a halogen, a precursor or a large ligand, or was on Mo or a compound.", "Against the 7 densest layers seen in vacuum on Ru and Rh, the mean absolute error was 0.10 of a layer (17% of the mean size) in rev-vdW-DF2, 0.14 (23%) in r²SCAN+rVV10, 0.10 (17%) in optB88-vdW and 0.08 (14%) in RPBE. Ours end where one more molecule binds by under 30 kT, partly at assumed temperatures, and Cl's and Br's were 56% and 31% too dense in rev-vdW-DF2, though slow sticking may limit the measured ones. Against 2 measured falls of binding with coverage on Ru, the mean absolute error was 0.18 eV (41% of the mean size) in rev-vdW-DF2, 0.15 (34%) in r²SCAN+rVV10, 0.18 (40%) in optB88-vdW and 0.07 (16%) in RPBE. So rev-vdW-DF2 met our pass mark (20% in the layers, and 0.2 eV and 50% in the falls). No measured case was of a large ligand, or on Mo or a compound.", "For 42 random fragments and faces, a search twice as long from another seed differed by 0.010 eV a copy on average over 216 counts (4% of their mean change with coverage), and 0.24 at worst, where no atom of the slab had moved by over 0.8 Å. Where one had, it was 0.037 eV a copy on average over 69 counts (11% of their mean change with coverage), and 0.23 at worst.", "In 54 random cases with no spin in the narrower cells, VASP's r²SCAN+rVV10 gave the changes in a copy's mean energy with coverage within 0.011 eV of this program's on average (2.4% of their mean size), and 0.05 eV at worst."], "search": "At each count the learned potential PET-MAD began 48 to 96 relaxations, of ordered and random arrangements and of changes to the lowest. Another learned potential also ranked the lowest, with short anneals. DFT relaxed up to 4 of each count, and a lower one may exist.", "reaction": "NO(g) → NO*", "how_to_read": "A further copy's energy is the mean for those added since the row before. Structures have z from the clean slab's highest atom. Only the last listed copy vibrates, with everything else still, and it needn't be a typical one.", "clean_face_in_rev-vdW-DF2": {"sides_Å": [[10.96, 0.0], [-4.55, 8.89]], "repeats_of_its_smallest_cell": 2, "work_function_eV": 4.59, "highest_atoms_Å": "Si 6.18 3.92 -0.66; Si 3.90 8.36 -0.66; Si 1.31 2.72 -0.66; Si -0.97 7.17 -0.66; Ti 3.59 3.91 -0.83; Ti 1.31 8.36 -0.83; Ti -0.22 0.63 -0.83; Ti -2.49 5.07 -0.83; Ti 5.59 6.35 -0.42; Ti 7.86 1.90 -0.42; Ti 0.66 5.27 -0.41; Ti 2.94 0.82 -0.42; Si 2.96 6.28 0.00; Si 5.24 1.83 0.00; Si -0.94 3.18 0.00; Si -3.21 7.63 0.00"}, "layers": [{"copies": 1, "per_nm²": 1.0, "each_further_copy_eV": {"rev-vdW-DF2": -3.23, "r²SCAN+rVV10": -3.22, "optB88-vdW": -3.24, "RPBE": -2.37, "range": "0.87 eV, 29% of their mean size (0.02 eV without RPBE)", "signs": "agree"}, "in_rev-vdW-DF2": {"copies_by_their_bonds": {"N to 1 Si and 2 Ti; O to 1 Ti": 1}, "bonds_to_the_slab_Å": {"N–Si": "1.81", "N–Ti": "2.04 to 2.12", "O–Ti": "1.88"}, "mean_bader_charge_e": -1.7, "work_function_eV": 4.99, "largest_move_of_a_slab_atom_Å": 0.24, "the_last_copy's_wavenumbers_cm-1": "202 298 395 476 536 891", "structure_Å": "N 1.66 6.92 0.72; O 0.88 6.02 1.48"}}, {"copies": 2, "per_nm²": 2.1, "each_further_copy_eV": {"rev-vdW-DF2": -3.28, "r²SCAN+rVV10": -3.27, "optB88-vdW": -3.29, "RPBE": -2.42, "range": "0.87 eV, 28% of their mean size (0.02 eV without RPBE)", "signs": "agree"}, "mean_of_all_copies_eV": {"rev-vdW-DF2": -3.25, "r²SCAN+rVV10": -3.24, "optB88-vdW": -3.27, "RPBE": -2.39}, "in_rev-vdW-DF2": {"copies_by_their_bonds": {"N to 1 Si and 2 Ti; O to 1 Ti": 2}, "bonds_to_the_slab_Å": {"N–Si": "1.81", "N–Ti": "2.03 to 2.12", "O–Ti": "1.88"}, "to_the_nearest_other_copy_Å": "4.74", "mean_bader_charge_e": -1.68, "work_function_eV": 5.32, "largest_move_of_a_slab_atom_Å": 0.27, "the_last_copy's_wavenumbers_cm-1": "206 306 410 480 532 898", "structure_Å": "N 3.94 2.45 0.72; O 3.17 1.55 1.49; N 1.67 6.90 0.72; O 0.89 5.99 1.49"}}, {"copies": 4, "per_nm²": 4.1, "each_further_copy_eV": {"rev-vdW-DF2": -3.14, "r²SCAN+rVV10": -3.12, "optB88-vdW": -3.16, "RPBE": -2.29, "range": "0.87 eV, 30% of their mean size (0.04 eV without RPBE)", "signs": "agree"}, "mean_of_all_copies_eV": {"rev-vdW-DF2": -3.2, "r²SCAN+rVV10": -3.18, "optB88-vdW": -3.21, "RPBE": -2.34}, "in_rev-vdW-DF2": {"copies_by_their_bonds": {"N to 1 Si and 2 Ti; O to 1 Ti": 4}, "bonds_to_the_slab_Å": {"N–Si": "1.81", "N–Ti": "2.04 to 2.09", "O–Ti": "1.88"}, "to_the_nearest_other_copy_Å": "4.36", "mean_bader_charge_e": -1.66, "work_function_eV": 5.97, "largest_move_of_a_slab_atom_Å": 0.28, "the_last_copy's_wavenumbers_cm-1": "201 305 424 473 543 901", "structure_Å": "N 9.83 1.75 0.75; O 8.64 1.61 1.50; N 7.55 6.19 0.75; O 6.37 6.06 1.50; N 3.96 2.50 0.74; O 3.16 1.62 1.50; N 1.68 6.95 0.74; O 0.88 6.06 1.50"}}, {"copies": 5, "per_nm²": 5.1, "each_further_copy_eV": {"rev-vdW-DF2": -2.03, "r²SCAN+rVV10": -2.09, "optB88-vdW": -2.03, "RPBE": -1.08, "range": "1.01 eV, 56% of their mean size (0.06 eV without RPBE)", "signs": "agree"}, "mean_of_all_copies_eV": {"rev-vdW-DF2": -2.96, "r²SCAN+rVV10": -2.96, "optB88-vdW": -2.98, "RPBE": -2.09}, "in_rev-vdW-DF2": {"copies_by_their_bonds": {"N to 1 Si and 2 Ti; O to 1 Ti": 5}, "bonds_to_the_slab_Å": {"N–Si": "1.73 to 1.79", "N–Ti": "1.93 to 2.11", "O–Ti": "1.89 to 1.97"}, "to_the_nearest_other_copy_Å": "2.66 to 3.80", "mean_bader_charge_e": -1.65, "work_function_eV": 6.03, "largest_move_of_a_slab_atom_Å": 0.4, "the_last_copy's_wavenumbers_cm-1": "198 342 419 426 559 1031", "structure_Å": "N 7.50 5.98 0.73; O 6.28 5.94 1.45; N 1.20 0.16 0.74; O 2.06 0.82 1.61; N 9.82 1.78 0.75; O 8.65 1.61 1.50; N 1.67 7.01 0.77; O 0.91 6.08 1.52; N 4.00 2.41 0.72; O 3.80 3.64 1.26"}}, {"copies": 6, "per_nm²": 6.2, "each_further_copy_eV": {"rev-vdW-DF2": -1.96, "r²SCAN+rVV10": -2.03, "optB88-vdW": -1.95, "RPBE": -1.02, "range": "1.01 eV, 58% of their mean size (0.08 eV without RPBE)", "signs": "agree"}, "mean_of_all_copies_eV": {"rev-vdW-DF2": -2.8, "r²SCAN+rVV10": -2.81, "optB88-vdW": -2.81, "RPBE": -1.91}, "in_rev-vdW-DF2": {"copies_by_their_bonds": {"N to 1 Si and 2 Ti; O to 1 Ti": 6}, "bonds_to_the_slab_Å": {"N–Si": "1.72 to 1.78", "N–Ti": "1.95 to 2.09", "O–Ti": "1.89 to 1.99"}, "to_the_nearest_other_copy_Å": "2.65 to 2.83", "mean_bader_charge_e": -1.64, "work_function_eV": 6.13, "largest_move_of_a_slab_atom_Å": 0.41, "the_last_copy's_wavenumbers_cm-1": "206 326 412 432 574 1032", "structure_Å": "N 9.74 1.58 0.73; O 8.55 1.50 1.45; N 7.47 6.02 0.73; O 6.27 5.95 1.45; N -1.05 4.60 0.74; O -0.22 5.30 1.61; N 1.23 0.16 0.74; O 2.05 0.85 1.61; N 3.98 2.45 0.76; O 3.74 3.67 1.29; N 1.71 6.89 0.76; O 1.46 8.12 1.29"}}, {"copies": 7, "per_nm²": 7.2, "each_further_copy_eV": {"rev-vdW-DF2": -1.63, "r²SCAN+rVV10": -1.66, "optB88-vdW": -1.65, "RPBE": -0.54, "range": "1.12 eV, 82% of their mean size (0.03 eV without RPBE)", "signs": "agree"}, "mean_of_all_copies_eV": {"rev-vdW-DF2": -2.63, "r²SCAN+rVV10": -2.64, "optB88-vdW": -2.64, "RPBE": -1.72}, "in_rev-vdW-DF2": {"copies_by_their_bonds": {"N to 1 Si and 2 Ti; O to 1 Ti": 6, "N to 1 Si and 2 Ti; O to 1 Si and 1 Ti": 1}, "bonds_to_the_slab_Å": {"N–Si": "1.72 to 1.80", "N–Ti": "1.91 to 2.09", "O–Si": "1.77", "O–Ti": "1.89 to 2.11"}, "to_the_nearest_other_copy_Å": "2.59 to 2.66", "mean_bader_charge_e": -1.67, "work_function_eV": 6.17, "largest_move_of_a_slab_atom_Å": 0.47, "the_last_copy_is_bonded": "N to 1 Si and 2 Ti; O to 1 Si and 1 Ti", "the_last_copy's_wavenumbers_cm-1": "275 367 428 520 618 730", "structure_Å": "N 9.87 1.49 0.71; O 8.79 1.28 1.55; N 7.39 6.04 0.72; O 6.22 6.00 1.46; N -1.00 4.53 0.87; O -0.16 5.26 1.69; N 1.17 0.08 0.74; O 1.91 0.77 1.68; N 3.77 2.43 0.76; O 3.61 3.65 1.32; N 1.67 6.94 0.76; O 1.44 8.18 1.29; N 7.13 3.51 0.22; O 6.52 2.54 1.14"}}, {"copies": 8, "per_nm²": 8.2, "mean_of_all_copies_eV": {"rev-vdW-DF2": -2.45, "r²SCAN+rVV10": -2.46, "optB88-vdW": -2.48, "RPBE": -1.52}, "in_rev-vdW-DF2": {"copies_by_their_bonds": {"N to 1 Si and 2 Ti; O to 1 Ti": 4, "N to 1 Si and 2 Ti; O to 1 Si and 1 Ti": 2, "N to 1 Si and 3 Ti; O to 1 Ti": 1, "N to 1 Si and 2 Ti; O to 2 Ti": 1}, "bonds_to_the_slab_Å": {"N–Si": "1.71 to 2.03", "N–Ti": "1.93 to 2.37", "O–Si": "1.76 to 1.80", "O–Ti": "1.85 to 2.19"}, "to_the_nearest_other_copy_Å": "2.44 to 2.90", "mean_bader_charge_e": -1.71, "work_function_eV": 5.92, "largest_move_of_a_slab_atom_Å": 1.66, "the_last_copy_is_bonded": "N to 1 Si and 2 Ti; O to 1 Ti", "the_last_copy's_wavenumbers_cm-1": "263 350 411 472 629 1055", "structure_Å": "N 1.45 3.54 0.30; O 0.19 3.53 1.07; N -3.34 9.23 0.72; O -2.61 8.26 1.57; N 1.47 6.89 0.67; O 0.68 6.16 1.54; N -2.49 2.99 0.81; O -2.71 4.28 1.37; N 9.42 -0.60 0.50; O 9.02 -0.32 1.85; N 6.09 0.92 1.03; O 4.93 0.13 1.15; N 4.05 5.38 0.80; O 5.22 5.59 1.49; N 3.89 2.52 0.55; O 3.28 2.03 1.67"}}, {"copies": 10, "per_nm²": 10.3, "mean_of_all_copies_eV": {"rev-vdW-DF2": -2.2, "r²SCAN+rVV10": -2.2, "optB88-vdW": -2.22, "RPBE": -1.31}, "in_rev-vdW-DF2": {"copies_by_their_bonds": {"N to 1 Si and 2 Ti; O to 1 Ti": 5, "N to 1 Si and 1 Ti": 1, "N to 2 Si and 2 Ti; O to 1 Si and 1 Ti": 1, "N to 2 Si and 1 Ti; O to 2 Ti": 1, "N to 1 Si and 2 Ti; O to 1 Si and 1 Ti": 1, "N to 1 Si": 1}, "bonds_to_the_slab_Å": {"N–Si": "1.73 to 2.38", "N–Ti": "1.90 to 2.17", "O–Si": "1.78 to 1.84", "O–Ti": "1.88 to 2.13"}, "to_the_nearest_other_copy_Å": "2.41 to 2.83", "mean_bader_charge_e": -1.52, "work_function_eV": 6.01, "moment_of_the_cell_μB": 1.72, "largest_move_of_a_slab_atom_Å": 1.29, "the_last_copy_is_bonded": "N to 1 Si", "the_last_copy's_wavenumbers_cm-1": "51 78 128 258 402 1550", "structure_Å": "N 1.27 -0.25 1.06; O 2.01 0.72 1.76; N 3.79 2.19 0.79; O 3.62 3.36 1.51; N 9.88 1.69 0.77; O 8.75 1.53 1.57; N 1.51 6.92 0.75; O 1.05 8.15 1.23; N 0.96 4.25 1.37; O 1.06 3.72 2.42; N 6.98 3.45 -0.05; O 6.47 2.58 1.00; N 4.07 7.66 0.62; O 5.37 7.97 1.01; N -1.27 5.66 0.87; O -1.77 4.35 1.32; N 7.15 5.94 0.63; O 6.08 5.46 1.37; N 3.19 6.07 2.87; O 3.82 5.45 3.69"}}, {"copies": 12, "per_nm²": 12.3, "mean_of_all_copies_eV": {"rev-vdW-DF2": -2.17, "r²SCAN+rVV10": -2.14, "optB88-vdW": -2.21, "RPBE": -1.28}, "in_rev-vdW-DF2": {"copies_by_their_bonds": {"N to 1 Si and 2 Ti; O to 2 Ti": 4, "N to 1 Si and 2 Ti; O to 1 Si": 2, "N to 1 Si and 1 Ti": 2, "N to 1 Si and 2 Ti; O to 1 Ti": 2, "N to 1 Si and 2 Ti": 2}, "bonds_to_the_slab_Å": {"N–Si": "1.74 to 2.03", "N–Ti": "1.90 to 2.27", "O–Si": "1.70", "O–Ti": "1.88 to 2.17"}, "to_the_nearest_other_copy_Å": "2.53 to 2.83", "mean_bader_charge_e": -1.52, "work_function_eV": 6.66, "moment_of_the_cell_μB": 0.68, "largest_move_of_a_slab_atom_Å": 1.68, "the_last_copy_is_bonded": "N to 1 Si and 2 Ti", "the_last_copy's_wavenumbers_cm-1": "141 176 276 384 512 1294", "structure_Å": "N -0.71 8.07 0.28; O -1.31 7.69 1.57; N 1.56 3.63 0.28; O 0.96 3.25 1.57; N 1.26 -0.36 0.06; O 1.21 0.81 0.93; N -1.01 4.08 0.06; O -1.07 5.25 0.93; N -4.13 6.96 2.49; O -3.78 7.56 3.49; N -1.86 2.51 2.49; O -1.51 3.12 3.49; N 7.30 3.34 0.31; O 7.28 4.49 1.19; N 5.03 7.79 0.31; O 5.00 8.93 1.19; N 6.22 0.79 0.85; O 6.63 0.97 2.17; N 3.94 5.23 0.85; O 4.36 5.41 2.17; N 1.43 6.57 0.94; O 1.52 6.90 2.14; N 3.71 2.13 0.94; O 3.80 2.46 2.14"}}, {"copies": 13, "per_nm²": 13.3, "mean_of_all_copies_eV": {"rev-vdW-DF2": -1.82, "r²SCAN+rVV10": -1.76, "optB88-vdW": -1.84, "RPBE": -1.03}, "in_rev-vdW-DF2": {"copies_by_their_bonds": {"N to 1 Ti": 3, "N to 1 Si": 3, "N to 1 Si and 2 Ti; O to 1 Ti": 3, "N to 1 Si and 2 Ti; O to 2 Ti": 2, "N to 1 Si and 2 Ti": 1, "N to 1 Si and 2 Ti; O to 1 Si and 1 Ti": 1}, "bonds_to_the_slab_Å": {"N–Si": "1.73 to 2.34", "N–Ti": "1.86 to 2.35", "O–Si": "1.89", "O–Ti": "1.91 to 2.18"}, "to_the_nearest_other_copy_Å": "2.18 to 2.88", "mean_bader_charge_e": -1.03, "work_function_eV": 5.75, "moment_of_the_cell_μB": 0.37, "largest_move_of_a_slab_atom_Å": 1.29, "the_last_copy_is_bonded": "N to 1 Si and 2 Ti; O to 2 Ti", "the_last_copy's_wavenumbers_cm-1": "304 363 396 427 690 789", "structure_Å": "N 5.75 7.19 1.38; O 5.77 7.55 2.50; N 3.98 5.08 0.89; O 4.02 5.02 2.12; N 8.76 2.35 2.40; O 8.99 2.57 3.54; N 4.26 2.52 0.48; O 2.96 2.69 1.04; N 5.82 2.03 3.09; O 5.69 3.13 3.50; N -0.83 4.28 0.52; O -1.76 4.81 1.39; N -2.12 6.83 2.12; O -2.71 6.72 3.09; N 7.79 0.28 1.90; O 7.63 -0.54 2.73; N 1.68 6.86 0.63; O 0.96 6.04 1.49; N 0.72 2.97 2.59; O 0.51 3.99 3.14; N 0.26 9.01 1.06; O -0.96 8.95 1.67; N 1.33 0.27 0.60; O 0.21 0.78 1.28; N 6.99 3.55 0.35; O 6.81 4.87 0.90"}}], "denser_layers": "The search stopped once further copies bound over 3.5 eV more weakly than a lone one on PET-MAD. Beyond 12 in the cell further copies are unbound against NO(g) in every method, so those rows are forced packings. A real layer may saturate well before that, or take up more by rebuilding the face further.", "unevenness": "In rev-vdW-DF2 these counts lie above patches of a thinner and a denser layer: 8 (0.30 eV a cell), 10 (1.02 eV a cell). Either the copies gather into islands, or the denser layer rebuilds the face, or the cell or the search missed a lower arrangement.", "lower_structures": ["In rev-vdW-DF2, with 5 in the cell, a start in which a copy broke up ended 2.19 eV a cell lower, so that layer is at best metastable.", "In rev-vdW-DF2, with 6 in the cell, a start in which a copy broke up ended 4.21 eV a cell lower, so that layer is at best metastable.", "In rev-vdW-DF2, with 8 in the cell, a start in which a copy broke up ended 4.25 eV a cell lower, so that layer is at best metastable.", "In rev-vdW-DF2, with 10 in the cell, a start in which a copy broke up ended 10.34 eV a cell lower, so that layer is at best metastable.", "In rev-vdW-DF2, with 12 in the cell, a start in which a copy broke up ended 2.60 eV a cell lower, so that layer is at best metastable."], "whether_the_methods_agree_on_further_copies": {"margin_eV": 0.05, "on_each_member's_sign": {"agree": 6, "disagree": 0}, "on_each_pair's_order": {"agree": 14, "disagree": 0, "too_close_to_tell": 1}}, "doubts": ["Some of these results are doubtful; see the notes after them."], "notes_on_the_results": {"doubts": ["With 8, 10, 12, 13 in the cell, atoms of the slab move by up to 1.7 Å, which the listed structures don't show. So those energies include a lifting of atoms or a rebuilding of the face, which wasn't searched for itself. They can lie several eV a cell above the lowest, so no further copy's energy is listed between such a row and the next."]}, "run_times": ["a search for a fragment's layers with the learned potential PET-MAD (92 atoms): 4,969 s on 16 vCPUs (Intel Xeon).", "anneals by molecular dynamics, and relaxations with a learned potential, and not DFT, 10 runs (66 to 90 atoms): 78 to 127 s each on one shared H100.", "relaxations with a learned potential, and not DFT, 10 runs (66 to 90 atoms): 1 to 6 s each on one shared H100.", "rev-vdW-DF2 relaxation of a slab in our DFT code, 39 runs (64 to 90 atoms): 35 to 392 s each on 16 vCPUs (AMD EPYC, Intel Xeon).", "rev-vdW-DF2 single point on a slab in our DFT code, with a search for lower electronic states, 13 runs (64 to 90 atoms): 60 to 1,081 s each on 16 vCPUs (AMD EPYC, Intel Xeon).", "r²SCAN+rVV10 single point on a slab in our DFT code, with a search for lower electronic states, 11 runs (64 to 90 atoms): 88 to 861 s each on 16 vCPUs (AMD EPYC, Intel Xeon).", "optB88-vdW single point on a slab in our DFT code, with a search for lower electronic states, 11 runs (64 to 90 atoms): 23 to 884 s each on 16 vCPUs (AMD EPYC, Intel Xeon).", "RPBE single point on a slab in our DFT code, with a search for lower electronic states, 11 runs (64 to 90 atoms): 20 to 477 s each on 16 vCPUs (AMD EPYC, Intel Xeon).", "rev-vdW-DF2 force constants of an adsorbate by finite differences in our DFT code, 10 runs (66 to 90 atoms): 119 to 458 s each on 16 vCPUs (AMD EPYC, Intel Xeon)."]}